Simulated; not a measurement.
{"fragment": "N2H4", "formula": "H4N2", "covered_by": "C2H5*, 8 in the cell, or 5.9 a nm²", "face": "Ru(10-15)", "about": "Part of a network of reactions for the thermal atomic layer deposition of Ru on itself. The slab was cut from the crystal at rev-vdW-DF2's lattice (a = 2.711, c = 4.276 Å), and is 7.2 Å thick, with its lowest 50% of atoms held. It has narrow (0001) terraces, between steps of both close-packed sorts. In rev-vdW-DF2's tests of this slab with Cl, CO and an adatom, a finer k-mesh than the energies' moved an energy of adsorption by up to 0.01 eV (0.6%), a wider cell (where the site was the same) by 0.01 eV (0.6%), and more held layers by 0.13 eV (7.0%), where the percentages are of those energies' mean size.", "method": "Plane-wave PAW DFT in our DFT code. rev-vdW-DF2 made the structures and vibrations, from starts that learned potentials proposed, and r²SCAN+rVV10, optB88-vdW and RPBE are single points on those structures. optB88-vdW is close kin to rev-vdW-DF2, so their agreement shows little. RPBE has no dispersion, so it binds large fragments too weakly, to the slab and to each other. A star marks what is adsorbed. Energies are electronic, with no zero-point energy unless they say so. PET-MAD ran with D3 dispersion. The slab is Ru80, with its lowest 40 atoms held, in a cell of 1.35 nm² by 25 Å, with a dipole correction. Its k-mesh is 2×2 shifted for structures and 3×3 for energies, which are extrapolated from a Gaussian smearing of 0.2 eV. Each energy had a search for lower electronic states. rev-vdW-DF2's also tested for a magnet, and the other methods have spin only where it found one. In a bond or a structure the slab's atoms are marked (s) and the layer's (l), and z is from the slab's highest atom under the layer alone. Atoms count as bonded within 1.22 times the sum of their covalent radii plus 0.1 Å, and hollows of different stacking aren't told apart. Wavenumbers are with the slab held still, so by the reduced mass the stretch of a bond to one of its atoms is too low, by up to about half where that atom is much the lighter. The layer is held still too, so the stretch of a heavy atom's bond to one of its light atoms can be several times too low. The layer's copies are spectators, and whatever the equation names is added to them. Every structure has that same count, which stay whole on the slab but are arranged anew, and its energy is taken against the layer alone, as its own search arranged it, which needn't be the lowest way. What is added can squeeze the spectators into the rest of a small cell, which can cost more than on a wide face at this coverage. Only a metal atom that is added, bare or in a complex, may bond to spectators, and not if one of its ligands is their like. Any other bond to one counts as another species, and so as another step. Whether such a layer would form, or last at a process's temperature, isn't tested here.", "the_layer_alone_in_rev-vdW-DF2": {"copies_by_their_bonds": {"C to 2 Ru; H to 1 Ru": 3, "C to 1 Ru": 2, "C to 3 Ru; H to 1 Ru (×2)": 1, "C to 2 Ru": 1, "C to 3 Ru": 1}}, "known_errors": ["Against 9 binding energies of H, O and small molecules on Ru, Rh and Ir, derived from measurements, the mean absolute error was 0.33 eV (29% of the mean size) in rev-vdW-DF2, 0.49 (43%) in r²SCAN+rVV10, 0.33 (29%) in optB88-vdW and 0.29 (25%) in RPBE. In rev-vdW-DF2, all of them were too strong. RPBE's error is mostly that of NH₃ and two alkanes, which it binds too weakly or not at all. In rev-vdW-DF2, 7 differences between them of over 0.2 eV (0.61 on average) were 25% off, and 100% had the right sign. So rev-vdW-DF2 missed our pass mark (0.2 eV and 25%, with differences under 50% off and 85% right in sign). Trends between faces are barely tested. No measured case had a halogen, a precursor or a large ligand, or was on Mo or a compound.", "That check is of clean faces. Among spectators only two values were checked, water's binding among O on Ru and CO's barrier to burning among O on Rh (with 0.44 of a layer, against the measured 0.5), and the mean absolute error was 0.18 eV (20% of the mean size) in rev-vdW-DF2, 0.33 (37%) in r²SCAN+rVV10, 0.18 (21%) in optB88-vdW and 0.27 (30%) in RPBE. These are too few for a pass.", "A lower arrangement may exist. A fragment that is no step's reactant has seldom had such a start.", "Of 161 random states and tops on covered faces, a search twice as long from another seed found one lower by over 0.1 eV for 29 (18%), by 1.12 eV at most, and only a higher one for 25. It found one for 1 of the 2 that had none.", "In 14 random cases with no spin in the narrower cells, VASP's r²SCAN+rVV10 gave the saddles' heights over their two ends within 0.008 eV of this program's on average (1.0% of their mean size), and 0.04 eV at worst."], "search": "The learned potential PET-MAD relaxed 64 starts, and then 48 changes to the lowest. Another learned potential relaxed the lowest again. DFT relaxed 5 of the proposed structures.", "reaction": "N2H4(g) → N2H4*", "its_energy_eV": {"covered": {"rev-vdW-DF2": -1.0, "r²SCAN+rVV10": -1.16, "optB88-vdW": -0.95, "RPBE": 0.16, "range": "1.32 eV, 161% of their mean size (0.21 eV without RPBE)", "signs": "differ, but only by RPBE's"}, "clean": {"rev-vdW-DF2": -2.04, "r²SCAN+rVV10": -2.25, "optB88-vdW": -2.0, "RPBE": -1.19}}, "rise_from_the_clean_face_eV": {"rev-vdW-DF2": 1.04, "r²SCAN+rVV10": 1.08, "optB88-vdW": 1.05, "RPBE": 1.35, "range": "0.31 eV, 27% of their mean size (0.04 eV without RPBE)", "signs": "agree"}, "in_rev-vdW-DF2": {"bonded": "N to 1 Ru", "bonded_on_the_clean_face": "N to 1 Ru (×2)", "bonds_to_the_slab_Å": {"N4–Ru(s)": [2.23]}, "own_bonds_Å": {"N1–H2": 1.02, "N1–H3": 1.03, "N1–N4": 1.45, "N4–H5": 1.04, "N4–H6": 1.03}, "bader_charge_e": 0.07, "bader_charges_e": {"N1": -0.66, "H2": 0.35, "H3": 0.34, "N4": -0.69, "H5": 0.36, "H6": 0.37}, "work_function_eV": {"the_layer_alone": 3.86, "with_it": 3.56}, "wavenumbers_cm-1": "126 139 156 185 235 359 574 834 1035 1106 1213 1296 1540 1586 3150 3240 3312 3428", "to_the_nearest_spectators_Å": ["H2–H(l) 1.87", "H6–H(l) 2.17", "H2–H(l) 2.23"], "structure_Å": "N1 0.00 0.00 2.35; H2 -0.68 -0.76 2.36; H3 0.73 -0.24 3.03; N4 0.58 0.03 1.03; H5 1.34 -0.67 0.90; H6 1.04 0.95 0.90; Ru(s) -0.54 -0.13 -0.90; H(l) -1.64 -2.11 1.49; H(l) 1.56 2.63 2.17; H(l) -2.53 0.24 3.09"}, "run_times": ["a search for a fragment's layers with the learned potential PET-MAD (178 atoms): 8,970 s on 16 vCPUs (AMD EPYC).", "anneals by molecular dynamics, and relaxations with a learned potential, and not DFT (136 atoms): 132 s on one shared H100.", "relaxations with a learned potential, and not DFT, 2 runs (136 to 142 atoms): 2 to 3 s each on one shared H100.", "rev-vdW-DF2 relaxation of a slab in our DFT code, 10 runs (136 to 142 atoms): 212 to 560 s each on 16 vCPUs (AMD EPYC, Intel Xeon).", "rev-vdW-DF2 single point on a slab in our DFT code, with a search for lower electronic states, 3 runs (136 to 142 atoms): 41 to 583 s each on 16 vCPUs (AMD EPYC).", "a search for a fragment's poses with the learned potential PET-MAD (86 atoms): 300 s on 16 vCPUs (Intel Xeon).", "a search for a fragment's poses among spectators with the learned potential PET-MAD (142 atoms): 1,554 s on 16 vCPUs (Intel Xeon).", "r²SCAN+rVV10 single point on a slab in our DFT code, with a search for lower electronic states, 2 runs (136 to 142 atoms): 219 to 813 s each on 16 vCPUs (AMD EPYC, Intel Xeon).", "optB88-vdW single point on a slab in our DFT code, with a search for lower electronic states, 2 runs (136 to 142 atoms): 66 to 236 s each on 16 vCPUs (AMD EPYC, Intel Xeon).", "RPBE single point on a slab in our DFT code, with a search for lower electronic states, 2 runs (136 to 142 atoms): 81 to 96 s each on 16 vCPUs (AMD EPYC).", "rev-vdW-DF2 force constants of an adsorbate by finite differences in our DFT code (142 atoms): 1,041 s on 16 vCPUs (AMD EPYC)."]}